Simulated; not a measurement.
{"formula": "BaMo2(PO4)3", "space_group": "R-3c", "property": "band gap", "method": {"name": "HSE06, without phonons or spin–orbit coupling", "program": "dft", "known_error": "In our tests HSE06 and r²SCAN disagreed on which magnets are half-metals, as on Co₂MnSi and Co₂FeSi, and we have no test of one spin's gap against measurement."}, "notes": ["HSE06 exaggerates a metal's splitting of the spins, and can make a half-metal of one that really has no such gap, or no moments.", "The calculation keeps the crystal's symmetry, so it could miss a gap that needs orbitals or charges to order, or atoms to pair.", "Spin–orbit coupling, which is left out, can open a gap in a partly filled 4d or 5d shell.", "An atomic sphere holds only a third to three quarters of a 4d or 5d ion's spin.", "The remaining notes are on the crystal's structure and ground state.", "r²SCAN+U can choose the wrong magnetic order, or give one to a crystal that really has none."], "caution": "The crystal's structure or ground state is in some doubt; see the notes after the results.", "structure": {"cell": {"a": 8.637, "c": 23.912}, "sites": [["Ba", "6b", 0, 0, 0], ["Mo", "12c", 0, 0, 0.1507], ["P", "18e", 0.2872, 0, 0.25], ["O", "36f", 0.0248, 0.1946, 0.9057], ["O", "36f", 0.0473, 0.2168, 0.1979]], "relaxed_in": "r²SCAN+U (U = 2.7 eV on Mo)", "starting_structure": "a measured one from the Crystallography Open Database"}, "values": {"band_gap_eV": 0.0, "gap_of_one_spin_eV": 5.45, "sizes_of_the_largest_moments_within_atomic_spheres_μB": {"Mo": 1.43}}, "ground_state": {"method": "r²SCAN+U", "program": "dft", "energy_above_hull_meV_per_atom": 22, "band_gap_eV": 0.0, "magnetic_order": "ferromagnetic", "kind_of_order_is_decided_in_this_method": false}, "notes_on_the_results": {"notes": ["It is a half-metal in HSE06: the minority spin has a gap of 5.45 eV, with the Fermi level about 3.1 eV above the gap's lower edge.", "In r²SCAN+U it is a half-metal too.", "The remaining notes are on the crystal's structure and ground state.", "Its volume ends 6% larger than in the measured structure from which it began, which is beyond the usual error.", "The magnetic order is undecided, since the lowest states are too close to rank with confidence.", "In its magnetic order, a distortion strains the crystal by up to 0.7% and shifts atoms by up to 0.08 Å, which is averaged out in the structure that is given.", "The ground state's Fermi level lies about 0.2 eV below a gap of about 2.9 eV, with 2 holes between them for every 36 atoms.", "The crystal comes out as a metal with its U, which suits insulators: a U favours moments, and an order of charges or orbitals that would open a gap can be missed."]}, "run_times": {"this_property": ["HSE06 single point with band energies, 2 runs (36 atoms, 36 k-points, bands at 7 k-points, spin-polarised): 10 to 11 min each on 32 vCPUs (AMD EPYC).", "PBEsol+U single point, 2 runs (36 atoms, 6 k-points, spin-polarised): 17 s each on 4 vCPUs (AMD EPYC).", "PBEsol+U search for the lowest filling of the orbitals (36 atoms, 6 k-points, spin-polarised, light settings): 2.8 min on 4 vCPUs (AMD EPYC).", "Together these used 12 vCPU-hours."]}}